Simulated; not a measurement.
{"series": "Crystals of M(C4H6)(CO)4 (C4H6 is C=CC=C)", "what_changes": "the metal M, or the crystal's form", "about": "These values are gathered from the members' own records, and the series may have further members that aren't given here. A pair of members is compared in the methods that have both. The methods disagree on it if two put it in opposite orders, each by more than any stated margin, and it's otherwise too close to tell if one is within that margin. Signs are counted likewise. A percentage is null where the mean size is within the margin. Agreement between methods doesn't show that they're right.", "quantities": [{"quantity": "the static energy of sublimation, in kJ/mol", "methods_and_checks": ["Plane-wave PAW DFT in VASP 6.6.1, at 520 eV, without spin–orbit coupling. rev-vdW-DF2 relaxed the crystal, with its cell and in its starting symmetry unless a mode at Γ proved clearly unstable, and the free molecule. r²SCAN-D4, r²SCAN+rVV10 and, in all but the dearest crystals, PBE0-D4 are single points on those structures. The compound is taken to stay this crystal and to evaporate whole: melting, other crystal forms, the loss of a ligand and decomposition weren't calculated, so a value doesn't show that it can be sublimed. In a check against measurements, rev-vdW-DF2 met our marks for enthalpies and temperatures, but missed our mark for changes between like compounds. They're mostly halides, carbonyls, cyclopentadienyls and β-diketonates, with no amide or alkoxide. Some vibrations, single points and gases' shapes were redone after its first scores. On 69 measured crystals the enthalpy's mean error was 13% in rev-vdW-DF2, 13% in r²SCAN-D4, 19% in r²SCAN+rVV10 and 11% in PBE0-D4, with biases of +8%, +3%, +17% and +3%. Part of that is the measurements', as two of one compound differ by 13% on average, in the 39 that have several. In rev-vdW-DF2 the change between 92 like pairs was off by 14 kJ/mol (81% of its mean size), with the right sign in 40 of the 53 changes of 10 kJ/mol or more. On 29, the kelvins at which a measured pressure is reached were off by 8%, 12%, 8% and 12%, in that order of methods, and the pressures by a mean 1.0, 1.6, 1.0 and 1.7 powers of ten. For the 16 metal-organics, hypothetical packings included, log10 of the calculated pressure over the measured one averaged +1.2, +1.9, +0.1 and +2.4, and 9 M(acac)3's entropies of sublimation were 12 to 20% too high, which r²SCAN+rVV10's high enthalpies offset. Hypothetical packings were off by 24% in 25 enthalpies and 15% in 6 temperatures, in rev-vdW-DF2. The worst temperature, ZrBr4's, was off by -44%."], "members": [{"member": "Cr(C4H6)(CO)4 in P-1, COD 2229507", "rev-vdW-DF2": 85.6, "r²SCAN-D4": 84.2, "r²SCAN+rVV10": 92.9, "PBE0-D4": 81.1}, {"member": "W(C4H6)(CO)4 in P-1, hypothetical, packed as its analogue in COD 2229507", "rev-vdW-DF2": 88.0, "r²SCAN-D4": 84.5, "r²SCAN+rVV10": 96.0, "PBE0-D4": 82.9}], "agreement": {"margin": 2.0, "all methods": {"on_each_member's_sign": {"agree": 2, "disagree": 0}, "on_each_pair's_order": {"agree": 0, "disagree": 0, "too_close_to_tell": 1}}, "r²SCAN-D4 against rev-vdW-DF2": {"on_each_member's_sign": {"agree": 2, "disagree": 0}, "on_each_pair's_order": {"agree": 0, "disagree": 0, "too_close_to_tell": 1}, "mean_difference": -2.45, "mean_absolute_difference_as_percent_of_the_mean_size": 2.8, "mean_absolute_difference_in_changes_between_members_as_percent_of_their_mean_size": 87.5}, "r²SCAN+rVV10 against rev-vdW-DF2": {"on_each_member's_sign": {"agree": 2, "disagree": 0}, "on_each_pair's_order": {"agree": 1, "disagree": 0}, "mean_difference": 7.65, "mean_absolute_difference_as_percent_of_the_mean_size": 8.8, "mean_absolute_difference_in_changes_between_members_as_percent_of_their_mean_size": 29.2}, "PBE0-D4 against rev-vdW-DF2": {"on_each_member's_sign": {"agree": 2, "disagree": 0}, "on_each_pair's_order": {"agree": 0, "disagree": 0, "too_close_to_tell": 1}, "mean_difference": -4.8, "mean_absolute_difference_as_percent_of_the_mean_size": 5.5, "mean_absolute_difference_in_changes_between_members_as_percent_of_their_mean_size": 25.0}}}, {"quantity": "the temperature at which the crystal's vapour pressure is 133 Pa, in K", "methods_and_checks": ["Plane-wave PAW DFT in VASP 6.6.1, at 520 eV, without spin–orbit coupling. rev-vdW-DF2 relaxed the crystal, with its cell and in its starting symmetry unless a mode at Γ proved clearly unstable, and the free molecule. r²SCAN-D4, r²SCAN+rVV10 and, in all but the dearest crystals, PBE0-D4 are single points on those structures. The compound is taken to stay this crystal and to evaporate whole: melting, other crystal forms, the loss of a ligand and decomposition weren't calculated, so a value doesn't show that it can be sublimed. Every method shares rev-vdW-DF2's harmonic vibrations. The crystal has no thermal expansion or disorder, which overstates the entropy of sublimation and the pressure. The gas is ideal, with one conformer and any mirror image. Above its melting point the real pressure is the liquid's, which is lower. In a check against measurements, rev-vdW-DF2 met our marks for enthalpies and temperatures, but missed our mark for changes between like compounds. They're mostly halides, carbonyls, cyclopentadienyls and β-diketonates, with no amide or alkoxide. Some vibrations, single points and gases' shapes were redone after its first scores. On 69 measured crystals the enthalpy's mean error was 13% in rev-vdW-DF2, 13% in r²SCAN-D4, 19% in r²SCAN+rVV10 and 11% in PBE0-D4, with biases of +8%, +3%, +17% and +3%. Part of that is the measurements', as two of one compound differ by 13% on average, in the 39 that have several. In rev-vdW-DF2 the change between 92 like pairs was off by 14 kJ/mol (81% of its mean size), with the right sign in 40 of the 53 changes of 10 kJ/mol or more. On 29, the kelvins at which a measured pressure is reached were off by 8%, 12%, 8% and 12%, in that order of methods, and the pressures by a mean 1.0, 1.6, 1.0 and 1.7 powers of ten. For the 16 metal-organics, hypothetical packings included, log10 of the calculated pressure over the measured one averaged +1.2, +1.9, +0.1 and +2.4, and 9 M(acac)3's entropies of sublimation were 12 to 20% too high, which r²SCAN+rVV10's high enthalpies offset. Hypothetical packings were off by 24% in 25 enthalpies and 15% in 6 temperatures, in rev-vdW-DF2. The worst temperature, ZrBr4's, was off by -44%."], "members": [{"member": "Cr(C4H6)(CO)4 in P-1, COD 2229507", "rev-vdW-DF2": 309.0, "r²SCAN-D4": 303.0, "r²SCAN+rVV10": 337.0, "PBE0-D4": 291.0}, {"member": "W(C4H6)(CO)4 in P-1, hypothetical, packed as its analogue in COD 2229507", "rev-vdW-DF2": 318.0, "r²SCAN-D4": 304.0, "r²SCAN+rVV10": 349.0, "PBE0-D4": 298.0}], "agreement": {"margin": 5.0, "all methods": {"on_each_member's_sign": {"agree": 2, "disagree": 0}, "on_each_pair's_order": {"agree": 0, "disagree": 0, "too_close_to_tell": 1}}, "r²SCAN-D4 against rev-vdW-DF2": {"on_each_member's_sign": {"agree": 2, "disagree": 0}, "on_each_pair's_order": {"agree": 0, "disagree": 0, "too_close_to_tell": 1}, "mean_difference": -10.0, "mean_absolute_difference_as_percent_of_the_mean_size": 3.2, "mean_absolute_difference_in_changes_between_members_as_percent_of_their_mean_size": 88.9}, "r²SCAN+rVV10 against rev-vdW-DF2": {"on_each_member's_sign": {"agree": 2, "disagree": 0}, "on_each_pair's_order": {"agree": 1, "disagree": 0}, "mean_difference": 29.5, "mean_absolute_difference_as_percent_of_the_mean_size": 9.4, "mean_absolute_difference_in_changes_between_members_as_percent_of_their_mean_size": 33.3}, "PBE0-D4 against rev-vdW-DF2": {"on_each_member's_sign": {"agree": 2, "disagree": 0}, "on_each_pair's_order": {"agree": 1, "disagree": 0}, "mean_difference": -19.0, "mean_absolute_difference_as_percent_of_the_mean_size": 6.1, "mean_absolute_difference_in_changes_between_members_as_percent_of_their_mean_size": 22.2}}}]}